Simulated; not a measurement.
{"formula": "Sc3P2S", "space_group": "Immm", "property": "relaxed structure and formation energy", "method": {"name": "r²SCAN", "program": "dft", "known_error": "On compounds other than oxides and halides in our tests, it missed measured formation enthalpies by 0.06 eV per atom and volumes by 1.6% on average. Its competing phases and elements may have used one too. Put on one zero, their energies agreed within 0.13 meV per atom in nine of ten, but about one magnetic run in fifty ended in another state."}, "notes": ["A learned potential took the relaxation's first steps, and DFT finished it. No distortion of lower symmetry was looked for, except any that an order of spins or orbitals brings, so the crystal may be unstable against one.", "The hull is built from a list of measured and predicted phases of these elements, in the same method. Most of those were relaxed by a learned potential and then loosely by DFT, which in a few left the potential's cell as it was.", "In our tests the cohesive energies of 22 transition metals missed by 0.4 eV per atom on average, and a compound carries its elements' errors in proportion.", "The states at the Fermi level are averaged over about 0.1 eV.", "A label such as Sc1 counts that element's sites, in the structure's order.", "The formation energy is relative to hcp Sc (ferromagnetic in r²SCAN, unlike the real metal; the moments lower that metal by about 40 meV per Sc atom), black P (measured enthalpies usually start from red P or else from white P, which lies higher) and orthorhombic S₈.", "Our list of phases has no other structure of this formula, so none was compared."], "structure": {"cell": {"a": 3.736, "b": 5.281, "c": 11.208}, "sites": [["Sc", "2a", 0, 0, 0], ["Sc", "4i", 0, 0, 0.3288], ["P", "4j", 0.5, 0, 0.1656], ["S", "2d", 0.5, 0, 0.5]], "relaxed_in": "r²SCAN", "before_relaxation": {"source": "a calculated one from the Open Quantum Materials Database", "space_group": "Immm", "cell": {"a": 3.733, "b": 5.274, "c": 11.194}, "sites": [["Sc", "2a", 0, 0, 0], ["Sc", "4i", 0, 0, 0.3292], ["P", "4j", 0.5, 0, 0.1657], ["S", "2d", 0.5, 0, 0.5]]}}, "values": {"formation_energy_eV_per_atom": -1.899, "energy_above_hull_meV_per_atom": 0, "cohesive_energy_eV_per_atom": 5.53, "band_gap_eV": 0.0, "states_at_fermi_level_per_eV_per_atom": 0.27, "unenhanced_sommerfeld_coefficient_mJ_per_K2_per_mol_of_atoms": 0.63, "density_g_per_cm3": 3.44, "volume_Å3_per_atom": 18.43, "magnetic_order": "none", "dimensions_of_bonding": 3, "is_polar": false, "nearest_neighbours_Å": {"Sc–P": 2.61, "Sc–S": 2.64}, "neighbours": {"Sc1": "4 P at 2.63 Å, 2 S at 2.64 Å and 12 Sc (2 at 3.69, 2 at 3.74 and 8 at 3.76 Å) [ScP₄S₂ octahedron]", "Sc2": "4 P (2 at 2.61 and 2 at 2.64 Å), 2 S at 2.68 Å and 12 Sc at 3.69 to 3.84 Å [ScP₄S₂ octahedron]", "P": "6 Sc (2 at 2.61, 2 at 2.63 and 2 at 2.64 Å)", "S": "6 Sc (2 at 2.64 and 4 at 2.68 Å)"}, "lowest_mixture_of_other_formulas": [{"formula": "Sc4P3S", "space_group": "Cmmm", "share_of_atoms": 0.667, "formation_energy_eV_per_atom": -1.855, "structure_is_from": "Alexandria"}, {"formula": "Sc2PS", "space_group": "R-3m", "share_of_atoms": 0.333, "formation_energy_eV_per_atom": -1.966, "structure_is_by_analogy": true}], "energy_above_that_mixture_meV_per_atom": -7}, "notes_on_the_results": {"notes": ["Through its 4 P and 2 S, each Sc shares edges with 12 Sc, and corners with 6 Sc (Sc–P/S–Sc 177 to 180°).", "The relaxed crystal is itself among the listed phases, one from OQMD.", "No lower state came from starting with parallel spins."]}, "run_times": {"relaxation_and_ground_state": ["The learned potential PET-MAD, first guess at the structure, which DFT may not use (6 atoms): 15 s on 4 vCPUs (AMD EPYC).", "r²SCAN single point, 5 runs (6 atoms): from 7 s (320 k-points, light settings) to 13 s (960 k-points) on 4 vCPUs (AMD EPYC), summing to 49 s.", "r²SCAN relaxation (6 atoms, 320 k-points, 5 steps): 13 s on 4 vCPUs (AMD EPYC).", "r²SCAN relaxation (6 atoms, 960 k-points, 3 steps): 9 s on 16 vCPUs (AMD EPYC).", "r²SCAN single point with band energies (6 atoms, 432 k-points, bands at 327 k-points): 9 s on 16 vCPUs (AMD EPYC).", "Together these used 9.9 vCPU-minutes."]}}